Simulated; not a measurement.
{"formula": "RbLiTcCl6", "space_group": "P-31c", "property": "Bader charges", "method": {"name": "r²SCAN+rVV10, with Bader's analysis of the density", "program": "our DFT code", "known_error": "In our tests on over 100 crystals, our DFT code's and VASP's mean charges of an element differed by 0.01 e in the median, and by about 0.3 e at most, in perchlorates, where our DFT code's match a calculation with all the electrons."}, "notes": ["A Bader charge is not an oxidation state: in a salt it's usually smaller, and in an alloy it also counts how the atoms share the space.", "Our own script averages the atoms' charges, and gives any maximum of the density on a bond between two like atoms of a non-metal or metalloid to those atoms.", "The remaining notes are on the crystal's structure and ground state.", "Without a U, the gap in r²SCAN+rVV10 of a compound with moments on an open d shell can be several times too narrow.", "r²SCAN+rVV10 can choose the wrong magnetic order, or give one to a crystal that really has none."], "values": {"mean_charges_e": {"Rb": 0.89, "Li": 0.91, "Tc": 1.75, "Cl": -0.59}, "mean_basin_volumes_Å3": {"Rb": 28.3, "Li": 3.5, "Tc": 12.4, "Cl": 31.1}}, "structure": {"cell": {"a": 6.338, "c": 14.512}, "sites": [["Rb", "2b", 0, 0, 0], ["Li", "2c", "1/3", "2/3", 0.25], ["Tc", "2d", "2/3", "1/3", 0.25], ["Cl", "12i", 0.0195, 0.3733, 0.6558]], "relaxed_in": "r²SCAN+rVV10", "starting_structure": "a calculated one from the Alexandria database"}, "ground_state": {"method": "r²SCAN+rVV10", "program": "our DFT code", "energy_above_hull_meV_per_atom": 57, "magnetic_order": "antiferromagnetic"}, "notes_on_the_results": {"notes": ["The basins leave out 9% of the cell, where the density is under 0.001 electrons per bohr³."]}, "run_times": {"this_property": ["Our DFT code, r²SCAN+rVV10 single point with Bader charges (36 atoms, 54 k-points, spin-polarised): 61 s on 16 vCPUs (Intel Xeon)."]}}